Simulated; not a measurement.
{"formula": "C8H15N5O8", "space_group": "P-1", "property": "refractive index and optical absorption", "method": {"name": "r²SCAN+rVV10 by independent particles, moved to HSE06's gap, without excitons, local fields, phonons or spin–orbit coupling", "program": "dft", "known_error": "In our tests on three crystals of molecules or rare-gas atoms the refractive index was 6 to 9% too high, partly because their relaxed cells are denser than the measured ones."}, "notes": ["Local fields, which are strong in a molecule or a molecular ion, would lower the index most along its bonds, and can halve the birefringence, though they hardly changed a carbonate's.", "The onsets rest on HSE06's gap, which is too narrow in such crystals, and leave out excitons, which lower a real edge and so take back much of that error, or reverse it. In our two tests, that gap lay 0.3 and 0.4 eV above the measured edge of absorption.", "Coordinates of k are in the reciprocal axes of the conventional cell.", "The remaining notes are on the crystal's structure and ground state.", "In a crystal of molecules, the gap in r²SCAN+rVV10 was typically 35 to 45% narrower than by G₀W₀ in our tests."], "structure": {"cell": {"a": 5.063, "b": 10.043, "c": 12.134, "alpha": 98.04, "beta": 97.2, "gamma": 100.46}, "sites": [["C", "2i", 0.0741, 0.0871, 0.2354], ["C", "2i", 0.0949, 0.7217, 0.1157], ["C", "2i", 0.0989, 0.4148, 0.2741], ["C", "2i", 0.0942, 0.8149, 0.4293], ["C", "2i", 0.2024, 0.7919, 0.2378], ["C", "2i", 0.3134, 0.1421, 0.1764], ["C", "2i", 0.3658, 0.8165, 0.4983], ["C", "2i", 0.3685, 0.4928, 0.2459], ["H", "2i", 0.0691, 0.2358, 0.5314], ["H", "2i", 0.1188, 0.3274, 0.7139], ["H", "2i", 0.0747, 0.9217, 0.4298], ["H", "2i", 0.1264, 0.018, 0.9175], ["H", "2i", 0.1802, 0.7259, 0.9577], ["H", "2i", 0.2352, 0.6364, 0.5622], ["H", "2i", 0.2464, 0.4292, 0.0756], ["H", "2i", 0.2967, 0.0401, 0.801], ["H", "2i", 0.3209, 0.731, 0.7829], ["H", "2i", 0.403, 0.6121, 0.451], ["H", "2i", 0.4067, 0.8426, 0.0626], ["H", "2i", 0.3839, 0.8836, 0.5787], ["H", "2i", 0.4273, 0.4682, 0.8817], ["H", "2i", 0.4291, 0.3105, 0.422], ["H", "2i", 0.4669, 0.146, 0.5448], ["O", "2i", 0.0687, 0.656, 0.8092], ["O", "2i", 0.073, 0.4266, 0.375], ["O", "2i", 0.0832, 0.121, 0.3373], ["O", "2i", 0.1145, 0.3684, 0.9084], ["O", "2i", 0.3132, 0.11, 0.0755], ["O", "2i", 0.4077, 0.8847, 0.2606], ["O", "2i", 0.454, 0.4391, 0.6766], ["O", "2i", 0.4933, 0.7761, 0.7517], ["N", "2i", 0.0538, 0.7462, 0.3127], ["N", "2i", 0.1307, 0.9985, 0.8336], ["N", "2i", 0.2415, 0.7664, 0.0406], ["N", "2i", 0.394, 0.6785, 0.5233], ["N", "2i", 0.3959, 0.4818, 0.1383]], "relaxed_in": "r²SCAN+rVV10", "starting_structure": "a measured one from the Crystallography Open Database"}, "values": {"refractive_index_at_long_wavelengths": 1.63, "electronic_permittivity": 2.67, "refractive_index_at_589_nm": 1.65, "refractive_index_at_589_nm_by_polarisation": {"at 31° from b": 1.48, "at 41° from a": 1.71, "at 26° from c": 1.76}, "birefringence_at_long_wavelengths": 0.267, "birefringence_at_589_nm": 0.283, "abbe_number": 46, "onset_of_direct_absorption_at_1_per_μm_eV": 5.28, "onset_above_band_gap_eV": 0.49, "onset_of_direct_absorption_at_10_per_μm_eV": 5.56, "direct_absorption_at_589_nm_per_μm": 0, "efficiency_of_an_ideal_solar_cell_0.5_μm_thick_by_direct_absorption_percent": 0.0}, "ground_state": {"method": "r²SCAN+rVV10", "program": "dft", "energy_above_hull_meV_per_atom": 106, "magnetic_order": "none"}, "notes_on_the_results": {"notes": ["Every transition is moved up by 1.31 eV, which makes the least direct gap 4.81 eV, as in HSE06. That is also its band gap, to within 0.02 eV.", "The transition across r²SCAN+rVV10's least direct gap, at the zone-boundary point k = (0.5, 0, −0.5), is forbidden or nearly so: its Kane energy 2|p|²/m is under 0.01 eV. The first transition at that point whose mean Kane energy is 1 eV or more lies 1.05 eV higher.", "Direct absorption that is under 1 per μm, but can still matter in a thick piece, begins at the least direct gap of 4.81 eV.", "Some polarisation reaches 1 per μm at 5.01 eV, and at 5.35 eV all of them do, a spread of 0.34 eV. The first polarisation lies at 39° from a and the last at 45° from a, 68° apart. In between, the strongest absorption falls back to 0.72 per μm, at 5.14 eV.", "Up to 12 eV, the mean ε₂, smoothed by 0.1 eV, has peaks of 1.8 at 6.2 eV, 1.6 at 6.9 eV and 2.4 at 9.8 eV."]}, "run_times": {"this_property": ["HSE06 single point with band energies (72 atoms, 12 k-points, bands at 4 k-points): 35 s on 32 vCPUs (Intel Xeon).", "r²SCAN+rVV10 single point with independent-particle optics (72 atoms, 30 k-points, 276 bands, k·p interpolation between the k-points): 37 s on 16 vCPUs (AMD EPYC).", "r²SCAN+rVV10 single point with independent-particle optics (72 atoms, 30 k-points, 1 k-point for the optics, 96 empty bands): 31 s on 16 vCPUs (AMD EPYC).", "Together these used 37 vCPU-minutes."]}}